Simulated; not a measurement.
{"formula": "Sr2MnPt4Sn3", "space_group": "P-4m2", "property": "Bader charges", "method": {"name": "r²SCAN, with Bader's analysis of the density", "program": "our DFT code", "known_error": "In our tests on over 100 crystals, our DFT code's and VASP's mean charges of an element differed by 0.01 e in the median, and by about 0.3 e at most, in perchlorates, where our DFT code's match a calculation with all the electrons."}, "notes": ["Sites are numbered by element in the order of the structure's list, and are given only where an element's atoms differ by 0.05 e or more.", "A Bader charge is not an oxidation state: in a salt it's usually smaller, and in an alloy it also counts how the atoms share the space.", "Our own script averages the atoms' charges, and gives any maximum of the density on a bond between two like atoms of a non-metal or metalloid to those atoms.", "Electrons between the atoms, as in an electride, count as an atom's unless the density has a maximum there.", "The values leave out spin–orbit coupling.", "The remaining notes are on the crystal's structure and ground state.", "r²SCAN can give a metal moments that are too large, or that the real one lacks, and can choose the wrong order."], "structure": {"cell": {"a": 4.617, "c": 10.61}, "sites": [["Sr", "2g", 0, 0.5, 0.254], ["Mn", "1a", 0, 0, 0], ["Pt", "1c", 0.5, 0.5, 0.5], ["Pt", "1d", 0, 0, 0.5], ["Pt", "2g", 0, 0.5, 0.8755], ["Sn", "1b", 0.5, 0.5, 0], ["Sn", "2g", 0, 0.5, 0.6268]], "relaxed_in": "r²SCAN", "starting_structure": "a calculated one from the Alexandria database"}, "values": {"mean_charges_e": {"Sr": 1.45, "Mn": 0.8, "Pt": -1.31, "Sn": 0.51}, "charges_of_unlike_sites_e": {"Pt1": -1.06, "Pt2": -1.07, "Pt3": -1.55, "Sn1": 0.43, "Sn2": 0.56}, "mean_basin_volumes_Å3": {"Sr": 19.0, "Mn": 14.8, "Pt": 27.6, "Sn": 21.0}}, "ground_state": {"method": "r²SCAN", "program": "our DFT code", "energy_above_hull_meV_per_atom": 43, "magnetic_order": "antiferromagnetic"}, "run_times": {"this_property": ["Our DFT code, r²SCAN single point with Bader charges (20 atoms, 243 k-points, spin-polarised): 55 s on 16 vCPUs (AMD EPYC)."]}}